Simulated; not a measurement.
{"material": "amorphous SiO₂/largely crystalline HfO₂ with an oxide layer of 75% Pm and 25% Mg", "family": "dipole layers between amorphous silica and largely crystalline hafnia", "design": {"dopant": "Pm", "codopant": "Mg", "share": 25}, "added_cations_1e14_per_cm2": {"Mg": 1.81, "Pm": 5.44}, "method": "Learned potentials made this structure. NEP89 quenched the two films, and PET-MAD relaxed them, and then, with every mass set to 25 u, melted the middle of the stack at 5000 K, held it at 3200 K for 4.5 ps, cooled it to 1400 K in 9 ps and then to 100 K, and relaxed it. r²SCAN in our DFT code at 500 eV (PAW, Γ point, dipole correction) then relaxed it for up to 12 steps, towards 0.12 eV/Å. Atoms tagged 0 stayed where the potentials put them, and those tagged 2 moved as one body. The undoped stacks' and crystalline oxides' values were calculated beforehand in our DFT code, with the same PAW files. A threshold shift is the vacuum step of a blank, which is the same stack with a layer of HfO₂, less this stack's. The learned potential is poor for open 4f shells, so it melted La in place of Pm, and only the DFT relaxation tells the two apart. There Pm is trivalent, with its 4f electrons held in the core, so their levels are left out of the gap.", "check_against_measurements": "This method missed its check: for six elements, differences between mean shifts were 0.32 V off, where 0.25 was allowed and predicting no change gives 0.44. That supports a large change's direction, and not its size. The other quantities are unchecked. No measured shift was compared for Pm.", "limits": "There is no silicon channel, gate metal or fixed charge, and the layer was put at the interface by hand. The potentials have no explicit long-range electrostatics. PET-MAD's energies favour large dipoles more than r²SCAN's do, so it probably exaggerates differences between layers. The slab's free faces can set its gap. The melt's height is fixed by an assumed volume for each oxide, which the added thickness mostly repeats.", "note": "This is one small glass. Its step scatters from glass to glass by 0.6 to 1.2 V, depending on the layer, so only the mean of many is a prediction. A state's shares are as our DFT code divides it among the atoms, and another division would give other shares.", "caution": "Some of these results are doubtful; see the notes after them.", "zero_of_the_shifts": "The blank only adds HfO₂ to HfO₂, which should shift nothing, yet its vacuum step lies 0.26 ± 0.05 V from that of the stack with no layer, for an unknown cause. So the zero of these shifts is unsure by about that much, and those from the blank were mostly more negative than the measured ones.", "threshold_shift_of_all_cells_V": {"mean": -0.619, "standard_error": 0.078, "cells": 128, "mean_from_the_stack_with_no_layer": -0.355}, "r2SCAN": {"vacuum_step_hafnia_less_silica_eV": -1.261, "slab_gap_eV": 3.745, "highest_filled_state_shares": {"O": 0.94, "Si": 0.03, "Hf": 0.0, "Pm": 0.01, "Mg": 0.01}, "lowest_empty_state_shares": {"O": 0.42, "Si": 0.0, "Hf": 0.57, "Pm": 0.01, "Mg": 0.0}, "threshold_shift_V": -0.593, "largest_force_left_eV_per_angstrom": 0.07, "dopants": {"Mg": {"effective_coordination_number": 3.92, "oxygen_bond_angstrom": 1.967, "share_of_its_oxygens_on_Si": 0.33, "share_of_its_oxygens_on_Hf": 0.78}, "Pm": {"effective_coordination_number": 5.2, "oxygen_bond_angstrom": 2.357, "share_of_its_oxygens_on_Si": 0.5, "share_of_its_oxygens_on_Hf": 0.6}}, "Si_O_Si_bridges": 41, "oxygens_on_one_Si": 14, "O_O_bonds": 0}, "structure_from_the_learned_potentials": {"cell_angstrom": [10.5, 10.5, 29.0], "elements": "O O O O O O O O O O Si O O Si O Si O Si Si Si O O Si O Si Si O O O O O O O O O Si Si Si Si O O O O Si Si Si Si O O O O O O Si O Si Si Si O Si Si O O O Si O O O O O O O Hf O O Hf O O O Hf Hf O Hf O Hf Hf Hf Hf O Hf O O Hf O O O Hf Hf Hf O O O O O O O O O O O O Hf Hf O Hf Hf O O O Hf O O Hf O O O O O Hf O O O O O O Hf O O Hf O O O O Hf O O O O O Pm Pm O Pm Pm O Mg Pm Pm O Mg O O O", "tags": "0000001010011001100101110011100000010111111100110101001010111010101111111112112222111122112121221122222111122212112212111111212121221221221122221111111111111111111", "positions_angstrom": [[5.554, 1.892, 6.246], [6.562, 4.452, 5.737], [10.26, 9.547, 7.683], [0.335, 1.472, 8.802], [4.855, 10.169, 7.61], [3.696, 0.195, 5.269], [10.483, 3.91, 13.591], [0.95, 10.071, 5.356], [0.898, 8.47, 12.222], [6.982, 8.707, 7.711], [5.445, 3.518, 6.54], [4.765, 7.797, 15.996], [4.118, 1.792, 12.061], [2.313, 3.588, 6.173], [0.058, 5.784, 7.948], [3.51, 7.195, 9.613], [7.433, 7.31, 15.272], [0.138, 5.9, 6.334], [1.889, 1.726, 8.405], [6.043, 8.094, 14.994], [4.656, 7.613, 8.515], [2.18, 6.837, 8.777], [0.244, 6.968, 11.983], [7.8, 3.485, 9.659], [2.177, 0.62, 5.729], [10.296, 10.442, 9.011], [6.768, 1.803, 14.133], [2.473, 10.47, 11.882], [1.316, 2.275, 11.923], [8.821, 9.131, 5.652], [3.919, 3.954, 6.082], [5.776, 3.847, 8.13], [0.394, 7.495, 5.984], [2.238, 0.575, 7.338], [6.264, 9.827, 5.47], [7.504, 10.082, 10.553], [7.304, 8.705, 6.097], [2.674, 1.55, 11.434], [0.897, 5.972, 9.291], [10.462, 6.769, 10.38], [7.121, 1.114, 11.017], [6.615, 5.753, 10.149], [3.113, 8.425, 10.616], [2.545, 5.147, 11.429], [7.601, 5.665, 6.18], [6.919, 4.729, 8.934], [10.461, 2.444, 12.857], [8.808, 10.315, 9.625], [7.612, 5.646, 7.802], [3.771, 5.982, 10.688], [9.173, 5.46, 5.733], [10.316, 1.312, 13.95], [2.057, 3.175, 7.721], [10.387, 9.056, 6.14], [0.865, 9.682, 9.923], [5.102, 0.3, 6.126], [3.46, 3.914, 14.11], [5.566, 8.991, 8.476], [1.541, 4.741, 10.187], [1.801, 9.265, 11.115], [7.77, 2.649, 11.064], [7.103, 7.134, 5.643], [3.14, 4.134, 12.489], [1.957, 2.213, 5.307], [6.54, 3.352, 13.658], [1.336, 4.87, 5.823], [6.042, 9.583, 9.898], [3.096, 5.334, 14.79], [1.644, 6.174, 12.347], [7.514, 4.586, 14.07], [2.741, 1.633, 9.782], [7.614, 9.041, 11.759], [6.969, 0.86, 16.053], [1.372, 4.624, 19.978], [8.414, 6.726, 19.975], [1.379, 7.335, 22.198], [1.698, 7.518, 15.817], [1.416, 1.864, 20.11], [8.378, 5.97, 23.674], [10.129, 4.67, 23.303], [4.881, 2.086, 22.201], [4.881, 5.967, 23.67], [10.318, 6.087, 19.542], [8.485, 1.965, 20.035], [1.312, 3.235, 18.557], [3.071, 0.833, 15.875], [6.627, 9.919, 23.3], [6.631, 4.674, 23.301], [2.815, 2.626, 14.881], [6.583, 0.373, 19.53], [6.627, 8.447, 21.908], [8.451, 2.591, 16.191], [1.378, 2.085, 22.202], [1.424, 7.138, 20.146], [1.377, 8.775, 23.723], [8.376, 0.717, 23.678], [4.84, 8.397, 18.206], [10.094, 0.509, 19.65], [10.126, 9.921, 23.301], [3.13, 3.196, 21.917], [10.129, 3.197, 21.915], [8.376, 8.776, 23.72], [4.882, 3.527, 23.728], [5.42, 7.781, 13.467], [1.253, 9.902, 19.237], [6.384, 7.08, 18.062], [2.726, 4.594, 17.813], [4.875, 0.717, 23.673], [10.129, 8.446, 21.911], [3.128, 8.448, 21.911], [8.455, 9.885, 19.463], [8.378, 7.335, 22.196], [3.071, 5.833, 19.628], [6.346, 9.761, 17.743], [4.878, 7.335, 22.196], [3.13, 4.67, 23.303], [10.319, 1.798, 18.037], [1.379, 5.966, 23.672], [1.213, 10.364, 16.297], [6.476, 5.862, 19.605], [10.439, 7.476, 18.004], [2.81, 1.886, 17.941], [1.546, 8.734, 17.455], [3.068, 7.251, 18.09], [8.379, 3.528, 23.728], [8.663, 10.326, 16.384], [10.126, 5.918, 21.716], [4.803, 7.171, 20.059], [8.379, 2.084, 22.203], [4.842, 1.783, 19.914], [1.378, 3.524, 23.731], [3.121, 0.669, 21.717], [6.864, 1.708, 18.024], [3.129, 5.92, 21.717], [10.124, 0.668, 21.718], [3.128, 0.504, 19.49], [4.878, 8.775, 23.724], [6.626, 0.669, 21.717], [8.521, 2.982, 18.13], [3.547, 10.086, 14.424], [1.376, 0.716, 23.675], [6.63, 5.919, 21.713], [6.631, 3.197, 21.914], [3.127, 9.922, 23.301], [6.696, 3.415, 12.027], [5.082, 3.794, 14.194], [4.809, 9.779, 19.766], [4.962, 1.386, 16.261], [4.761, 4.692, 19.621], [9.405, 5.14, 14.928], [4.91, 3.176, 17.882], [6.351, 9.717, 14.929], [5.364, 0.136, 12.909], [2.981, 7.845, 14.031], [9.49, 6.619, 12.889], [10.096, 0.982, 15.812], [8.284, 8.339, 17.419], [7.143, 6.694, 12.139], [10.054, 4.466, 18.165], [2.859, 6.063, 16.523], [7.139, 4.39, 18.419], [3.365, 9.838, 17.632], [9.23, 2.511, 11.727]]}, "structure_after_r2SCAN": {"cell_angstrom": [10.5, 10.5, 29.0], "elements": "O O O O O O O O O O Si O O Si O Si O Si Si Si O O Si O Si Si O O O O O O O O O Si Si Si Si O O O O Si Si Si Si O O O O O O Si O Si Si Si O Si Si O O O Si O O O O O O O Hf O O Hf O O O Hf Hf O Hf O Hf Hf Hf Hf O Hf O O Hf O O O Hf Hf Hf O O O O O O O O O O O O Hf Hf O Hf Hf O O O Hf O O Hf O O O O O Hf O O O O O O Hf O O Hf O O O O Hf O O O O O Pm Pm O Pm Pm O Mg Pm Pm O Mg O O O", "tags": "0000001010011001100101110011100000010111111100110101001010111010101111111112112222111122112121221122222111122212112212111111212121221221221122221111111111111111111", "positions_angstrom": [[5.554, 1.892, 6.246], [6.562, 4.452, 5.737], [10.26, 9.547, 7.683], [0.335, 1.472, 8.802], [4.855, 10.169, 7.61], [3.696, 0.195, 5.269], [10.559, 4.002, 13.477], [0.95, 10.071, 5.356], [0.979, 8.498, 12.26], [6.982, 8.707, 7.711], [5.445, 3.518, 6.54], [4.957, 7.942, 15.761], [4.177, 1.764, 11.999], [2.313, 3.588, 6.173], [0.058, 5.784, 7.948], [3.482, 7.286, 9.599], [7.647, 7.512, 15.119], [0.138, 5.9, 6.334], [1.889, 1.726, 8.405], [6.251, 8.26, 14.789], [4.656, 7.613, 8.515], [2.131, 6.984, 8.778], [0.315, 7.009, 11.982], [7.853, 3.469, 9.514], [2.177, 0.62, 5.729], [10.296, 10.442, 9.011], [6.939, 1.984, 13.9], [2.353, 10.581, 11.896], [1.388, 2.446, 11.765], [8.821, 9.131, 5.652], [3.919, 3.954, 6.082], [5.776, 3.847, 8.13], [0.394, 7.495, 5.984], [2.238, 0.575, 7.338], [6.264, 9.827, 5.47], [7.537, 10.094, 10.486], [7.304, 8.705, 6.097], [2.719, 1.606, 11.388], [0.89, 6.049, 9.275], [10.471, 6.826, 10.39], [7.181, 1.13, 10.952], [6.678, 5.749, 10.163], [3.134, 8.526, 10.631], [2.581, 5.194, 11.341], [7.601, 5.665, 6.18], [6.919, 4.729, 8.934], [10.525, 2.575, 12.694], [8.783, 10.348, 9.521], [7.612, 5.646, 7.802], [3.784, 6.063, 10.624], [9.173, 5.46, 5.733], [10.385, 1.36, 13.689], [2.057, 3.175, 7.721], [10.387, 9.056, 6.14], [0.813, 9.648, 9.939], [5.102, 0.3, 6.126], [3.57, 4.109, 13.95], [5.566, 8.991, 8.476], [1.569, 4.808, 10.112], [1.789, 9.343, 11.124], [7.808, 2.681, 10.929], [7.103, 7.134, 5.643], [3.258, 4.17, 12.332], [1.957, 2.213, 5.307], [6.583, 3.51, 13.401], [1.336, 4.87, 5.823], [6.05, 9.59, 9.898], [3.339, 5.614, 14.493], [1.712, 6.209, 12.296], [7.488, 4.837, 13.67], [2.794, 1.603, 9.735], [7.711, 9.097, 11.708], [7.162, 1.092, 15.795], [1.624, 4.976, 19.578], [8.68, 7.075, 19.612], [1.651, 7.714, 21.838], [2.047, 7.84, 15.542], [1.656, 2.249, 19.748], [8.65, 6.348, 23.314], [10.401, 5.049, 22.943], [5.153, 2.465, 21.842], [5.153, 6.345, 23.311], [10.574, 6.45, 19.17], [8.777, 2.341, 19.688], [1.592, 3.583, 18.161], [3.32, 1.052, 15.606], [6.899, 10.298, 22.94], [6.904, 5.052, 22.941], [2.864, 2.876, 14.75], [6.844, 0.709, 19.209], [6.899, 8.825, 21.549], [8.655, 3.061, 15.843], [1.65, 2.463, 21.843], [1.672, 7.492, 19.778], [1.65, 9.154, 23.364], [8.649, 1.096, 23.318], [5.089, 8.727, 17.939], [10.363, 0.872, 19.29], [10.399, 10.299, 22.942], [3.402, 3.574, 21.557], [10.401, 3.575, 21.555], [8.648, 9.154, 23.361], [5.154, 3.905, 23.368], [5.621, 7.935, 13.272], [1.521, 10.257, 18.948], [6.668, 7.457, 17.764], [3.094, 4.899, 17.476], [5.147, 1.096, 23.313], [10.401, 8.825, 21.551], [3.401, 8.826, 21.551], [8.723, 10.238, 19.119], [8.65, 7.713, 21.836], [3.344, 6.14, 19.287], [6.591, 10.089, 17.449], [5.15, 7.713, 21.837], [3.402, 5.049, 22.944], [10.576, 2.15, 17.65], [1.652, 6.344, 23.312], [1.468, 10.643, 16.052], [6.748, 6.198, 19.257], [10.618, 7.855, 17.643], [3.087, 2.204, 17.647], [1.796, 9.001, 17.159], [3.327, 7.579, 17.822], [8.652, 3.906, 23.368], [8.895, 10.66, 16.175], [10.398, 6.296, 21.356], [5.078, 7.512, 19.725], [8.651, 2.462, 21.843], [5.122, 2.139, 19.573], [1.65, 3.903, 23.371], [3.393, 1.047, 21.357], [7.127, 2.047, 17.706], [3.401, 6.298, 21.357], [10.396, 1.047, 21.358], [3.365, 0.83, 19.168], [5.15, 9.153, 23.364], [6.898, 1.047, 21.357], [8.766, 3.338, 17.798], [3.817, 10.244, 14.206], [1.648, 1.094, 23.316], [6.902, 6.297, 21.354], [6.904, 3.576, 21.554], [3.399, 10.3, 22.942], [6.639, 3.416, 11.788], [5.173, 3.871, 14.073], [5.072, 10.131, 19.482], [5.183, 1.668, 16.025], [5.045, 5.033, 19.304], [9.335, 5.154, 14.78], [5.16, 3.436, 17.658], [6.562, 9.887, 14.748], [5.617, 0.278, 12.774], [3.22, 8.035, 13.729], [9.545, 6.687, 12.869], [10.371, 1.217, 15.561], [8.504, 8.681, 17.139], [7.309, 6.786, 12.051], [10.298, 4.829, 17.77], [3.326, 6.429, 16.208], [7.371, 4.727, 18.055], [3.626, 10.144, 17.35], [9.261, 2.65, 11.602]]}, "notes_on_the_results": {"known_limit": "Where our DFT code holds a lanthanide's 4f shell in the core, it uses pslibrary's PAW files with an added f projector. That projector was set by agreement with VASP, so a repeat in VASP isn't wholly independent. "}, "run_times": ["melt and quench of 2 cells with the learned potential PET-MAD, 64 runs (163 atoms): 2,687 to 6,973 s each on 4 vCPUs (AMD EPYC, Intel Xeon).", "r²SCAN relaxation in our DFT code, 128 runs (163 atoms): 160 to 1,145 s each on 16 vCPUs (AMD EPYC, Intel Xeon).", "HSE06 single point in our DFT code, 4 runs (163 atoms): 549 to 961 s each on 16 vCPUs (AMD EPYC, Intel Xeon)."]}